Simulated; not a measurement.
{"formula": "TbMgCo4", "space_group": "F-43m", "property": "orbital make-up of the electronic states", "method": {"name": "r²SCAN, with Löwdin's projections of the states", "program": "our DFT code", "known_error": "In our tests on 61 crystals, our DFT code and VASP agreed within 0.05 eV on a centre and 1 point on a share nine times in ten, but another choice of orbitals often changes a share by 10 to 60% of itself, and typically moves a centre by 0.1 eV, or by 0.3 for an early metal's d and 0.7 for a metal's p."}, "notes": ["Our DFT code projects the states on free atoms' orbitals, made orthogonal by Löwdin's method, and our own script averages over energy, so counts and shares are approximate.", "A shell's centre is the mean energy of the middle 80% of its filled states, over all its element's atoms, and its marks are the means around their 10% and 90% points. Its count includes its share of the bonds, so a formally empty shell has one too.", "Energies are from the Fermi level, and states are counted down to −12 eV, or −17 for Tb 5d. A shell may have gaps between its marks, so its centre is a mean and needn't be a level. Weight in a distant band can pull a mark far out, and the centre too.", "Densities of states are of both spins, and are converged to about 5%, except beside narrow peaks and in dips. Those at the Fermi level are averaged over about 0.1 eV, so beside a steep edge they take in its tail.", "The rest of the states lies in shells that aren't named, such as most elements' outer s, or in no orbital, as between the atoms. Most metals' empty p shells aren't projected on, so their neighbours' counts and shares take in part of that weight.", "The d shell of Tb is wide enough to take in part of the neighbours' states, so its weight in the filled states and at the Fermi level can be too high.", "The remaining notes are on the crystal's structure and ground state.", "Tb is calculated as trivalent, with its 4f electrons held in the core, so their moment and levels are left out. Its PAW file is pslibrary's, regenerated with an added f projector that was set by agreement with VASP.", "r²SCAN puts the magnetic metals Cr, Fe and Co too low in energy beside many of their compounds, so one that has been made can seem unstable, most of all where that element is among its competing phases.", "r²SCAN can give a metal moments that are too large, or that the real one lacks, and can choose the wrong order."], "structure": {"cell": {"a": 7.016}, "sites": [["Tb", "4a", 0, 0, 0], ["Mg", "4c", 0.25, 0.25, 0.25], ["Co", "16e", 0.6252, 0.6252, 0.6252]], "relaxed_in": "r²SCAN", "starting_structure": "a calculated one from the Materials Project"}, "values": {"filled_shells": {"Tb 5d": {"electrons_per_atom": 2.9, "centre_eV": -2.64, "lower_mark_eV": -4.8, "upper_mark_eV": -0.7}, "Co 3d": {"electrons_per_atom": 7.8, "centre_eV": -2.54, "lower_mark_eV": -4.1, "upper_mark_eV": -0.9}}, "states_at_the_fermi_level_per_eV_per_atom": 1.08, "mean_states_per_eV_per_atom_in_ranges_from_the_fermi_level": {"−1.5 to 0 eV": 0.92, "−0.3 to 0 eV": 0.7, "0 to 0.3 eV": 1.28, "0 to 1.5 eV": 0.92}, "shares_at_the_fermi_level_percent": {"Co 3d": 83, "Tb 5d": 7, "the rest": 11}, "states_at_the_fermi_level_per_eV_per_atom_of_its_element": {"Tb 5d": 0.44, "Co 3d": 1.33}}, "ground_state": {"method": "r²SCAN", "program": "our DFT code", "energy_above_hull_meV_per_atom": 24, "magnetic_order_without_4f_moments": "ferromagnetic"}, "notes_on_the_results": {"notes": ["Within 1.5 eV of the Fermi level the density of states, per eV and atom and averaged over about 0.1 eV, is highest (1.59) at −1.30 eV. Within 1.5 eV of the Fermi level it is lowest (0.38) at the upper end of that range."]}, "run_times": {"this_property": ["Our DFT code, r²SCAN single point with density of states (6 atoms, 9×9×9 k-mesh, 16×16×16 k-mesh for the density of states, spin-polarised): 54 s on 4 vCPUs (AMD EPYC)."]}}